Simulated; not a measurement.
{"formula": "GaSn2", "space_group": "R-3m", "property": "relaxed structure and formation energy", "method": {"name": "r²SCAN", "program": "dft", "known_error": "On alloys and other crystals with few anions or none in our tests, it missed measured formation enthalpies by 0.05 eV per atom and volumes by 1.5% on average. Its competing phases and elements may have used any of our builds. Put on one zero, their energies agreed within 0.13 meV per atom in nine of ten, but about one magnetic run in fifty ended in another state."}, "notes": ["DFT took every step of the relaxation. No distortion of lower symmetry was looked for, except any that an order of spins or orbitals brings, so the crystal may be unstable against one.", "The values with spin–orbit coupling rest on a further run, with no atom moved. All the others leave it out.", "The hull is built from a list of measured and predicted phases of these elements, in the same method. Most of those were relaxed by a learned potential and then loosely by DFT, which in a few left the potential's cell as it was.", "The states at the Fermi level are averaged over about 0.1 eV.", "The formation energy is relative to α-Ga and grey Sn.", "Our list of phases has no other structure of this formula, so none was compared.", "r²SCAN puts grey tin, the reference for Sn, about 0.1 eV per atom too far below white tin, the metal (against the real difference in Mehl et al., arXiv:2010.07168). So a metal's formation energy can be about 0.1 eV too high for each Sn atom, as our fit to measured intermetallics also finds, with a wide scatter. That changes its energy above the hull only where elemental Sn is a competing phase."], "caution": "Some of these results are doubtful; see the notes after them.", "structure": {"cell": {"a": 5.393, "c": 8.679}, "sites": [["Ga", "3a", 0, 0, 0], ["Sn", "6c", 0, 0, 0.3231]], "relaxed_in": "r²SCAN", "before_relaxation": {"source": "a calculated one from the Alexandria database", "space_group": "C2/m", "cell": {"a": 5.383, "b": 5.471, "c": 5.658, "beta": 116.47}, "sites": [["Ga", "2a", 0, 0, 0], ["Sn", "4i", 0.3368, 0, 0.6775]]}}, "values": {"formation_energy_eV_per_atom": 0.132, "energy_above_hull_meV_per_atom": 132, "cohesive_energy_eV_per_atom": 2.99, "band_gap_eV": 0.0, "states_at_fermi_level_per_eV_per_atom": 0.43, "unenhanced_sommerfeld_coefficient_mJ_per_K2_per_mol_of_atoms": 1.02, "density_g_per_cm3": 7.0, "volume_Å3_per_atom": 24.29, "magnetic_order": "none", "formation_energy_with_spin_orbit_eV_per_atom": 0.134, "band_gap_with_spin_orbit_eV": 0.0, "states_at_fermi_level_with_spin_orbit_per_eV_per_atom": 0.43, "dimensions_of_bonding": 3, "is_polar": false, "nearest_neighbours_Å": {"Ga–Sn": 2.8}, "neighbours": {"Ga": "8 Sn (2 at 2.80 and 6 at 3.12 Å) [hexagonal bipyramid]", "Sn": "4 Ga (1 at 2.80 and 3 at 3.12 Å) and 4 Sn (1 at 3.07 and 3 at 3.12 Å)"}, "lowest_mixture_of_other_formulas": [{"formula": "Sn", "share_of_atoms": 0.667}, {"formula": "Ga", "share_of_atoms": 0.333}], "energy_above_that_mixture_meV_per_atom": 132}, "notes_on_the_results": {"notes": ["The crystal's relaxation began in space group C2/m with 3 atoms in the primitive cell, and ended within 0.03 Å of the higher symmetry of space group R-3m.", "Started from a learned potential's guess instead, DFT relaxes the crystal into another form, which isn't clearly lower.", "No lower state came from starting with parallel or opposed spins."]}, "run_times": {"relaxation_and_ground_state": ["The learned potential PET-MAD, first guess at the structure, which DFT may not use (3 atoms): 15 s on 4 vCPUs (Intel Xeon).", "r²SCAN single point, 13 runs: from 7 s (3 atoms, 448 k-points, light settings) to 23 s (6 atoms, 256 k-points, spin-polarised, light settings) on 4 vCPUs (Intel Xeon), summing to 2.6 min.", "r²SCAN single point, 2 runs (6 atoms, spin-polarised, light settings): 6 s (250 k-points) and 7 s (224 k-points) on 16 vCPUs (Intel Xeon).", "r²SCAN relaxation, 6 runs (3 atoms): from 10 s (245 k-points, 5 steps) to 29 s (540 k-points, 12 steps) on 4 vCPUs (Intel Xeon), summing to 2.2 min.", "r²SCAN relaxation, 2 runs (3 atoms, 3,200 k-points): 9 s (6 steps) and 1.7 min (19 steps) on 16 vCPUs.", "r²SCAN single point with band energies (3 atoms, 600 k-points, bands at 880 k-points): 29 s on 4 vCPUs (Intel Xeon).", "r²SCAN single point with density of states (3 atoms, 2,250 k-points): 14 s on 16 vCPUs (Intel Xeon).", "r²SCAN+SOC single point with density of states (3 atoms, 2,250 k-points): 36 s on 16 vCPUs (Intel Xeon).", "Together these used 68 vCPU-minutes."]}}